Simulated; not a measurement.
{"formula": "TlUBr4", "space_group": "C2/c", "property": "Bader charges", "method": {"name": "r²SCAN+U (U = 1 eV on uranium), with Bader's analysis of the density", "program": "our DFT code", "known_error": "In our tests on over 100 crystals, our DFT code's and VASP's mean charges of an element differed by 0.01 e in the median, and by about 0.3 e at most, in perchlorates, where our DFT code's match a calculation with all the electrons."}, "notes": ["A Bader charge is not an oxidation state: in a salt it's usually smaller, and in an alloy it also counts how the atoms share the space.", "Our own script averages the atoms' charges, and gives any maximum of the density on a bond between two like atoms of a non-metal or metalloid to those atoms.", "The values leave out spin–orbit coupling.", "The remaining notes are on the crystal's structure and ground state.", "The ground state's moments on uranium are the spins alone, without the orbital moments that spin–orbit coupling brings. The real moments on uranium, and their order, may be quite different, or they may vanish.", "The ground state's two gaps alone don't show whether spin–orbit coupling has inverted the bands.", "In our tests on UO₂, CeO₂ and CeF₃, the gap in r²SCAN+U was about 1 to 3 eV too narrow (against the measured gaps in Chen and Kaltsoyannis, J. Phys. Chem. C 126, 11426, 2022; Lukens et al., Chemical Science, 2023; and Itoh et al., Journal of Luminescence, 2009).", "r²SCAN+U can choose the wrong magnetic order, or give one to a crystal that really has none."], "caution": "The crystal's structure or ground state is in some doubt; see the notes after the results.", "values": {"mean_charges_e": {"Tl": 0.74, "U": 1.93, "Br": -0.67}, "mean_basin_volumes_Å3": {"Tl": 32.3, "U": 21.3, "Br": 36.5}}, "structure": {"cell": {"a": 9.739, "b": 14.146, "c": 7.108, "beta": 121.71}, "sites": [["Tl", "4e", 0, 0.1354, 0.25], ["U", "4e", 0, 0.5013, 0.25], ["Br", "8f", 0.098, 0.3358, 0.5681], ["Br", "8f", 0.218, 0.0586, 0.7935]], "relaxed_in": "r²SCAN+U (U = 1 eV on uranium)", "starting_structure": "a calculated one from the Alexandria database"}, "ground_state": {"method": "r²SCAN+U", "program": "our DFT code", "energy_above_hull_meV_per_atom": 80, "magnetic_order": "ferromagnetic", "kind_of_order_is_decided_in_this_method": false}, "notes_on_the_results": {"notes": ["The basins leave out 4% of the cell, where the density is under 0.001 electrons per bohr³.", "The remaining notes are on the crystal's structure and ground state.", "The magnetic order is undecided, since the lowest states are too close to rank with confidence."]}, "run_times": {"this_property": ["Our DFT code, r²SCAN+U single point with Bader charges (12 atoms, 128 k-points, spin-polarised): 76 s on 16 vCPUs (Intel Xeon)."]}}